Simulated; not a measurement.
{"formula": "Mg2TaN3", "space_group": "C2/c", "property": "quasiparticle band gap", "method": {"name": "G₀W₀ from r²SCAN, without phonons or spin–orbit coupling, but for the values that name the coupling", "program": "dft", "known_error": "In our tests on nine chalcogenides, nitrides and silicides of early transition metals, G₀W₀ from r²SCAN missed the measured gap by 0.15 eV on average, and was usually too wide."}, "notes": ["For the gap with spin–orbit coupling, each band edge is moved as the coupling moves it in r²SCAN.", "Excitons absorb light below this gap: by some tens of meV in a covalent semiconductor, by up to several tenths of an eV in an oxide, and by 1 to 4 eV where molecular ions or separate groups, such as NO₂⁻ or VO₄³⁻, hold them.", "The DFT code gives the quasiparticle levels, and our own scripts extrapolate them in plane waves and k-points and interpolate them onto a denser mesh of k-points.", "Coordinates of k are in the reciprocal axes of the conventional cell."], "structure": {"cell": {"a": 9.463, "b": 6.16, "c": 5.681, "beta": 117.45}, "sites": [["Mg", "8f", 0.1642, 0.08, 0.0759], ["Ta", "4e", 0, 0.4109, 0.25], ["N", "4e", 0, 0.0994, 0.25], ["N", "8f", 0.156, 0.431, 0.0748]], "relaxed_in": "r²SCAN", "starting_structure": "a guess, made by putting other elements into another crystal's structure, and relaxing or resizing it with learned potentials"}, "values": {"band_gap_eV": 2.95, "gap_type": "indirect", "valence_top_at": "Γ", "conduction_bottom_at": "near k = (0.58, 0, −0.29)", "least_direct_gap_eV": 3.74, "least_direct_gap_at": "near k = (0.37, 0, −0.18)", "numerical_error_eV": 0.08, "quasiparticle_weight_at_valence_top": 0.77, "quasiparticle_weight_at_conduction_bottom": 0.8, "gap_between_the_same_states_in_r²SCAN_eV": 2.0, "gap_between_the_same_states_with_bare_exchange_eV": 9.3, "band_gap_with_spin_orbit_eV": 2.96, "least_direct_gap_with_spin_orbit_eV": 3.74}, "ground_state": {"method": "r²SCAN", "program": "dft", "energy_above_hull_meV_per_atom": 0, "band_gap_eV": 2.0, "band_gap_with_spin_orbit_eV": 2.0, "magnetic_order": "none"}, "notes_on_the_results": {"notes": ["On 48 k-points, with the screening and the empty bands cut off at 100 eV, G₀W₀'s gap is an unconverged 2.65 eV. Extrapolating the mesh, from 18 and 48 points, changes that by −0.01 eV. Extrapolating the basis, by runs with harder PAW files and cutoffs of up to 260 eV on a coarser mesh, and by a remainder that is fitted to higher cutoffs in small cells, changes it by +0.31 eV. An edge lies between the mesh's points, where the correction is interpolated. The numerical error is about ±0.08 eV, mostly from the basis.", "Spin–orbit coupling changes r²SCAN's gap by under 0.02 eV."]}, "run_times": {"this_property": ["G₀W₀@r²SCAN quasiparticle energies with their ground state, 5 runs (12 atoms): from 7 s (4 k-points, 382 bands, 100 eV screening cutoff) to 28 s (4 k-points, 1,461 bands, 260 eV screening cutoff) on 4 vCPUs (AMD EPYC), summing to 68 s.", "G₀W₀@r²SCAN quasiparticle energies with their ground state (12 atoms, 48 k-points, 382 bands, 100 eV screening cutoff): 10 s on 16 vCPUs (AMD EPYC).", "r²SCAN single point with band energies (12 atoms, 60 k-points, bands at 20 k-points): 8 s on 4 vCPUs (AMD EPYC).", "r²SCAN+SOC single point with band energies (12 atoms, 60 k-points, with a search for the band edges over many further k-points): 8 s on 16 vCPUs (AMD EPYC).", "r²SCAN single point with band energies (12 atoms, 60 k-points, bands at 1 k-point): 6 s on 4 vCPUs (AMD EPYC).", "Together these used 10 vCPU-minutes."]}}